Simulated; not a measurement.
{"what": "The passage of one Sr atom through monolayer GaSe with one Se vacancy in the upper face.", "series": ["Metals through monolayer GaSe with one Se vacancy in the upper face (the metal changes)", "Sr through openings in monolayer GaSe (the opening changes)", "Sr through sheets with one chalcogen vacancy in the upper face (the sheet changes)"], "method": "Plane-wave PAW DFT in our DFT code, with a smooth cutoff about 450 eV, Gaussian smearing of 0.01 eV, a dipole correction and a search for lower electronic states at each minimum and top. Structures, and every value that names no other method, are from r²SCAN+rVV10 on Γ alone, at its own lattice constant. The values of HSE06+rVV10, rev-vdW-DF2, RPBE are single points at those structures, and not their own minima or saddles. HSE06's rVV10 has our DFT code's own fitted damping. RPBE has no dispersion. Each value under energies includes the change that r²SCAN+rVV10 gave on a Γ-centred 3×3 k-mesh. The periodic cell is neutral, with one guest, and the sheet free-standing, with no substrate, metal film or field. Energies are static, with no zero-point or thermal terms, and with collinear spin and no spin–orbit coupling.", "search": "The learned potential PET-MAD-S 1.6 proposed the structures: it dropped the atom on up to ten spots of each face (or of one, where they're alike) and put it at 16 random places in the sheet, all within 2.8 Å of the defect's middle, and relaxed 12 ways through, of which 3 had their minima relaxed in DFT. The minima and tops given here were then relaxed in r²SCAN+rVV10, with every atom free and the cell fixed, the tops by a climbing elastic band. The atom was also dropped into the widest channel in r²SCAN+rVV10 itself. The path is the lowest over all those hops, which may be joined through copies by symmetry. Hops that looked far lower than the highest weren't climbed. No path was tried on which the atom stays behind in place of one of the sheet's, so a lower route may exist.", "lab_check": "The barriers are unchecked, as we found no measured one for a metal's passage through a known opening. Against related measurements, mostly on supported sheets or bulk crystals, r²SCAN+rVV10 missed two of our marks. Taking a top under the free atom's energy plus 0.3 eV as passable, it gave 4 of 5 reported outcomes (3 of them inferred with DFT's help), but not the only one that was blocked, Au at bilayer silica. For K on graphene it gave a binding 46% (0.46 eV) stronger, and a height just over 7% lower, than those on graphite, against marks of 25% and 7%. It met our marks on 6 bond lengths in graphene's holes (1.2% off on average; 4 are EXAFS fits of N-doped carbon powders) and on adatoms' sites and magnetism (5 of 6 right, but not Co's site).", "known_errors": "The search can miss a lower path or minimum. A second one, with other random starts and twice the effort, moved 5 of 58 random cases' barriers by over 0.1 eV: one down by 0.4 eV (53%), and four up by 8 to 14%. Another learned potential led DFT to a barrier over 0.1 eV lower in 2 of 27 (by 4 to 5%), and to such a deeper minimum in 1 of 28 (by 7% of its binding). Cells about twice as large moved 10 barriers by 0.05 eV on average (1.5% of their mean, but 45% of the smallest), and their binding energies by up to 7%, though the cases that depend most on the k-mesh weren't among them. In 4 cases VASP, on the same structures, differed by up to 0.02 eV in the barrier (at most 8%) and up to 0.13 eV in the binding energy (29% of that one).", "definitions": "A minimum counts if the guest has pulled none of the sheet's atoms from its place and lies within 3.6 Å of the defect's axis, or else only where no other was found. A landing is the lowest such one that an atom dropped from that side relaxed into, which can lie within the sheet, or at which the proposed paths stopped at over 2.9 Å from the middle on that side, if the way from there has the same top. A barrier is the path's top over that landing, so it leaves out the energy to get away again afterwards. The binding energy is the free atom's and the empty sheet's, less that of the deepest minimum that counts, which needn't lie on the path. A height is over the sheet's middle plane, as that lies about the atom. The solid metal is fcc Sr. An atom is out of its place if it has lost over half of its bonds or, except at a landing, if the guest has taken its site. Such exchanges weren't searched for, and can lie much deeper.", "empty_sheet": {"cell": "Ga32Se31", "unstrained_lattice_constant_A": 3.751, "faces_are_alike": false, "widest_straight_channel_radius_to_the_nuclei_A": 2.03, "cell_moment_muB": {"r²SCAN+rVV10": 0.0, "HSE06+rVV10": 0.0, "rev-vdW-DF2": 0.0, "RPBE": 0.0}, "highest_filled_and_lowest_empty_level_from_the_upper_vacuum_eV": {"r²SCAN+rVV10": [-5.81, -3.96], "HSE06+rVV10": [-6.02, -3.8]}, "about": "This is the lowest form that was found from starts near the plain cut. One whose atoms have hopped to other sites could be lower.", "largest_move_as_the_opening_relaxed_A": 0.32}, "free_atom_moment_muB": {"r²SCAN+rVV10": 0.0, "HSE06+rVV10": 0.0, "rev-vdW-DF2": 0.0, "RPBE": 0.0}, "outcome": "On the way from below the atom meets a trap, out of which it has to climb about 1.4 eV in r²SCAN+rVV10, more than the barrier from that side.", "energies": {"barrier_from_above_eV": {"r²SCAN+rVV10": 1.65, "HSE06+rVV10": 1.53, "rev-vdW-DF2": 1.1, "RPBE": 1.25}, "barrier_from_below_eV": {"r²SCAN+rVV10": 1.35, "HSE06+rVV10": 1.25, "rev-vdW-DF2": 0.97, "RPBE": 1.0}, "binding_energy_eV": {"r²SCAN+rVV10": 3.2, "HSE06+rVV10": 2.95, "rev-vdW-DF2": 2.55, "RPBE": 2.09}, "top_over_the_free_atom_eV": {"r²SCAN+rVV10": -1.55, "HSE06+rVV10": -1.42, "rev-vdW-DF2": -1.45, "RPBE": -0.84}, "deepest_minimum_over_the_solid_metal_eV": {"r²SCAN+rVV10": -1.22}, "top_over_the_solid_metal_eV": {"r²SCAN+rVV10": 0.43}, "deepest_minimum_over_an_adatom_on_the_perfect_sheet_eV": {"r²SCAN+rVV10": -1.46, "HSE06+rVV10": -1.4, "rev-vdW-DF2": -1.12, "RPBE": -1.14}, "top_over_an_adatom_on_the_perfect_sheet_eV": {"r²SCAN+rVV10": 0.19, "HSE06+rVV10": 0.13, "rev-vdW-DF2": -0.01, "RPBE": 0.1}}, "rates": {"about": "log₁₀ of the passages a second of an atom at the upper landing, by Arrhenius's law with an assumed, and not calculated, attempt frequency of 10¹³ per second. It leaves out getting away on the far side, and the atom's leaving by easier ways.", "at_100_C": {"r²SCAN+rVV10": -9.3, "HSE06+rVV10": -7.7, "rev-vdW-DF2": -1.9, "RPBE": -3.9, "spread_in_decades": 7.4}, "at_400_C": {"r²SCAN+rVV10": 0.6, "HSE06+rVV10": 1.5, "rev-vdW-DF2": 4.8, "RPBE": 3.6, "spread_in_decades": 4.1}}, "landing_from_above": {"height_A": 3.72, "nearest_neighbours_A": {"Se": [2.85, 3.24, 3.26], "Ga": [3.05, 3.29]}, "guest_hirshfeld_moment_muB": 0.0, "guest_bader_charge_e": 1.51, "sheet_bonds_opened": ["Ga–Se from 2.50 to 4.19 Å"], "sheet_bonds_made": ["Ga–Ga from 3.21 to 2.61 Å", "Ga–Ga from 3.21 to 2.45 Å"], "largest_move_of_a_sheet_atom_A": 1.05, "cell_moment_muB": {"r²SCAN+rVV10": 0.0, "HSE06+rVV10": 0.0, "rev-vdW-DF2": 0.0, "RPBE": 0.0}, "highest_filled_and_lowest_empty_level_from_the_upper_vacuum_eV": {"r²SCAN+rVV10": [-4.33, -2.87], "HSE06+rVV10": [-4.56, -2.87]}}, "landing_from_below": {"height_A": -4.22, "nearest_neighbours_A": {"Se": [2.86, 2.89, 2.9]}, "guest_hirshfeld_moment_muB": 0.0, "guest_bader_charge_e": 1.53, "sheet_bonds_opened": ["Ga–Se from 2.50 to 3.33 Å"], "sheet_bonds_made": ["Ga–Ga from 3.21 to 2.53 Å", "Ga–Ga from 3.21 to 2.48 Å"], "largest_move_of_a_sheet_atom_A": 0.91, "cell_moment_muB": {"r²SCAN+rVV10": 0.0, "HSE06+rVV10": 0.0, "rev-vdW-DF2": 0.0, "RPBE": 0.0}, "highest_filled_and_lowest_empty_level_from_the_upper_vacuum_eV": {"r²SCAN+rVV10": [-5.23, -3.77], "HSE06+rVV10": [-5.45, -3.96]}}, "top_of_the_path": {"height_A": 0.31, "nearest_neighbours_A": {"Ga": [2.88, 3.25, 3.3, 3.32], "Se": [2.99, 3.02, 3.17]}, "guest_hirshfeld_moment_muB": 0.0, "guest_bader_charge_e": 1.43, "sheet_bonds_opened": ["Ga–Ga from 2.46 to 5.19 Å", "Ga–Se from 2.46 to 4.15 Å"], "sheet_bonds_made": ["Ga–Ga from 3.76 to 2.63 Å"], "largest_move_of_a_sheet_atom_A": 2.65, "cell_moment_muB": {"r²SCAN+rVV10": 0.0, "HSE06+rVV10": 0.0, "rev-vdW-DF2": 0.0, "RPBE": 0.0}, "highest_filled_and_lowest_empty_level_from_the_upper_vacuum_eV": {"r²SCAN+rVV10": [-5.42, -3.71], "HSE06+rVV10": [-5.61, -3.57]}, "energy_of_bending_the_sheet_alone_eV": 4.81}, "path": {"about": "From above to below, in r²SCAN+rVV10, without the finer mesh. Energies count from the landing from above, and the images' include the smearing's entropy.", "steps": [{"minimum_eV": 0.0, "height_A": 3.72, "nearest_neighbours_A": {"Se": [2.85, 3.24, 3.26], "Ga": [3.05, 3.29]}}, {"hop": "climbed", "top_eV": 0.32, "images_height_A": [3.72, 3.8, 3.83, 3.7, 3.68], "images_eV": [0.0, 0.17, 0.21, 0.32, 0.18], "images_cell_moment_muB": [0, 0, 0, 0, 0]}, {"minimum_eV": 0.18, "height_A": 3.68, "nearest_neighbours_A": {"Se": [3.0, 3.01], "Ga": [3.16, 3.17, 3.26]}}, {"hop": "climbed", "top_eV": 0.32, "images_height_A": [3.68, 3.69, 3.7, 3.82, 3.8, 3.73, 3.75, 3.64, 3.29], "images_eV": [0.18, 0.25, 0.32, 0.21, 0.2, 0.02, 0.06, 0.14, 0.07], "images_cell_moment_muB": [0, 0, 0, 0, 0, 0, 0, 0, 0], "its_dips_relaxed": [{"minimum_eV": 0.0, "height_A": 3.73, "nearest_neighbours_A": {"Se": [2.85, 3.25, 3.25], "Ga": [3.04, 3.3]}}]}, {"minimum_eV": 0.07, "height_A": 3.29, "nearest_neighbours_A": {"Se": [2.84, 3.02], "Ga": [3.02]}}, {"hop": "climbed", "top_eV": 1.28, "images_height_A": [3.29, 1.94, 1.42, 1.5, 2.55, 3.39, 3.02, 2.25, 2.15], "images_eV": [0.07, 1.05, 1.18, 1.28, 1.13, 1.01, 0.92, 0.31, 0.43], "images_cell_moment_muB": [0, 0, 0, 0, 0, 0, 0, 0, 0], "its_dips_relaxed": [{"minimum_eV": 0.3, "height_A": 2.24, "nearest_neighbours_A": {"Se": [2.91, 2.94], "Ga": [3.25, 3.26, 3.28]}}]}, {"minimum_eV": 0.43, "height_A": 2.15, "nearest_neighbours_A": {"Se": [2.96, 2.96], "Ga": [3.2, 3.24, 3.24]}}, {"hop": "climbed", "images_height_A": [2.15, 0.99, 0.31, -0.34, -0.25, -0.34, -0.57, -0.58, -0.26], "images_eV": [0.43, 1.01, 1.48, 1.02, 0.63, 0.59, 1.11, 0.81, 0.11], "images_cell_moment_muB": [0, 0, 0, 0, 0, 0, 0, 0, 0], "its_dips_relaxed": [{"minimum_eV": 0.55, "height_A": -0.22, "nearest_neighbours_A": {"Se": [2.98, 3.03, 3.06, 3.13]}}]}, {"minimum_eV": 0.11, "height_A": -0.26, "nearest_neighbours_A": {"Se": [3.0, 3.0, 3.05, 3.21, 3.21]}}, {"hop": "climbed", "top_eV": 1.22, "images_height_A": [-0.26, -0.75, -1.53, -1.73, -2.75, -4.48, -4.73, -4.45, -4.35], "images_eV": [0.11, 0.69, 0.99, 1.06, 1.22, 0.87, 0.77, 0.56, 0.43], "images_cell_moment_muB": [0, 0, 0, 0, 0, 0, 0, 0, 0]}, {"minimum_eV": 0.43, "height_A": -4.35, "nearest_neighbours_A": {"Se": [2.88, 2.93, 2.93], "Ga": [3.35]}}, {"hop": "not climbed, as it looked far lower than the highest"}, {"minimum_eV": 0.35, "height_A": -4.22, "nearest_neighbours_A": {"Se": [2.86, 2.89, 2.9]}}], "crosses_this_far_from_the_axis_A": 2.0, "higher_paths_tops_eV": [1.85, 2.43]}, "structures": {"about": "Cartesian positions in Å, from r²SCAN+rVV10, of the guest and of 24 of the sheet's atoms about its way.", "cell": [[15.003, 0.0, 0.0], [-7.501, 12.993, 0.0], [0.0, 0.0, 19.0]], "empty": ["Ga -1.61 0.93 1.16", "Ga -1.81 1.04 -1.29", "Se 0.00 0.00 -2.59", "Se -1.82 3.13 2.33", "Se -1.87 3.25 -2.37", "Ga 0.00 -1.85 1.16", "Ga 0.00 -2.09 -1.29", "Se 1.80 -3.14 2.33", "Se 1.88 -3.25 -2.37", "Ga 1.61 0.93 1.16", "Ga 1.81 1.04 -1.29", "Se 3.62 0.01 2.33", "Se 3.75 -0.01 -2.37", "Se 1.82 3.13 2.33", "Ga 3.75 -2.16 1.22", "Ga 3.76 -2.17 -1.21", "Se -3.62 0.01 2.33", "Se -3.75 -0.01 -2.37", "Ga -1.85 -5.37 1.24", "Ga -1.87 -5.40 -1.19", "Ga -3.75 -2.16 1.22", "Ga -3.76 -2.17 -1.21", "Se -1.80 -3.14 2.33", "Se -1.88 -3.25 -2.37"], "landing_from_above": ["Sr -0.86 -1.23 3.63", "Ga -1.69 0.68 1.08", "Ga -1.78 1.07 -1.35", "Se 0.07 0.17 -2.69", "Se -1.81 2.98 2.25", "Se -1.90 3.29 -2.41", "Ga 0.36 -0.92 0.86", "Ga 0.06 -1.90 -1.32", "Se 1.57 -2.90 2.28", "Se 1.87 -3.20 -2.38", "Ga 2.00 0.91 0.91", "Ga 2.02 1.23 -1.50", "Se 3.83 0.05 2.31", "Se 3.89 -0.03 -2.53", "Se 1.82 3.00 2.25", "Ga 3.68 -2.11 1.22", "Ga 3.74 -2.12 -1.23", "Se -3.68 -0.10 2.45", "Se -3.73 -0.08 -2.34", "Ga -1.95 -5.50 1.37", "Ga -1.86 -5.37 -1.06", "Ga -3.84 -2.33 1.37", "Ga -3.73 -2.19 -1.07", "Se -2.27 -3.55 2.77", "Se -1.83 -3.21 -2.22"], "landing_from_below": ["Sr -1.85 -1.21 -4.11", "Ga -1.73 0.63 1.34", "Ga -1.83 1.16 -1.11", "Se 0.07 0.15 -2.49", "Se -1.84 3.03 2.27", "Se -1.92 3.26 -2.43", "Ga 0.22 -0.98 1.27", "Ga 0.12 -1.93 -0.98", "Se 1.73 -2.99 2.31", "Se 1.82 -3.17 -2.31", "Ga 1.93 0.80 1.08", "Ga 2.15 1.23 -1.32", "Se 3.88 0.01 2.35", "Se 3.86 -0.04 -2.57", "Se 1.84 3.02 2.24", "Ga 3.73 -2.15 1.23", "Ga 3.78 -2.11 -1.22", "Se -3.82 -0.06 2.45", "Se -3.78 -0.03 -2.29", "Ga -1.94 -5.38 1.38", "Ga -1.89 -5.55 -1.05", "Ga -3.79 -2.28 1.42", "Ga -3.85 -2.20 -1.02", "Se -1.91 -3.26 2.43", "Se -1.82 -3.23 -2.05"], "top_of_the_path": ["Sr -0.78 -2.03 0.29", "Ga -1.44 1.09 1.14", "Ga -1.79 1.07 -1.32", "Se 0.02 0.12 -2.65", "Se -1.84 3.21 2.28", "Se -1.89 3.26 -2.43", "Ga 0.05 -2.03 3.81", "Ga 1.62 -1.22 -1.07", "Se 1.63 -3.22 1.97", "Se 2.02 -3.33 -2.53", "Ga 1.39 1.00 1.05", "Ga 1.71 1.43 -1.39", "Se 3.46 -0.01 2.17", "Se 3.68 -0.02 -2.40", "Se 1.77 3.18 2.32", "Ga 3.65 -2.17 1.07", "Ga 3.96 -2.38 -1.37", "Se -3.52 0.00 2.27", "Se -3.75 -0.06 -2.32", "Ga -1.91 -5.49 1.29", "Ga -1.87 -5.37 -1.16", "Ga -3.86 -2.23 1.31", "Ga -3.74 -2.26 -1.19", "Se -2.09 -3.41 2.64", "Se -1.81 -3.23 -2.25"]}, "run_times": ["relaxation with r²SCAN+rVV10 in our DFT code (4 atoms): 10 s on 8 vCPUs (AMD EPYC).", "starting structures, relaxed by the learned potential PET-MAD-S 1.6 (63 atoms): 33 s on 4 vCPUs (AMD EPYC).", "r²SCAN+rVV10 relaxations in our DFT code, with searches for lower electronic states, 35 runs (63 to 64 atoms): 45 to 394 s each on 16 vCPUs (AMD EPYC, AMD EPYC 9755, Intel Xeon).", "a search for resting places and paths, by the learned potential PET-MAD-S 1.6 (64 atoms): 2,752 s on 8 vCPUs (AMD EPYC).", "r²SCAN+rVV10 climbing elastic band in our DFT code, with a search for lower electronic states at its top, 13 runs (64 atoms): 347 to 1,138 s each on 16 vCPUs (AMD EPYC, AMD EPYC 9755, Intel Xeon).", "single points in our DFT code, with searches for lower electronic states, by r²SCAN+rVV10, rev-vdW-DF2, RPBE, 5 runs (1 to 64 atoms): 79 to 398 s each on 16 vCPUs (AMD EPYC, Intel Xeon).", "HSE06+rVV10 single point in our DFT code, started from r²SCAN+rVV10's, with searches for lower electronic states, 3 runs (64 atoms): 23 to 24 s each on one H100.", "single points in our DFT code, with searches for lower electronic states, by r²SCAN+rVV10 (63 atoms): 709 s on 16 vCPUs (Intel Xeon).", "HSE06+rVV10 single point in our DFT code, started from r²SCAN+rVV10's, with searches for lower electronic states, 2 runs (1 to 63 atoms): 13 to 31 s each on one H200.", "r²SCAN+rVV10 relaxation of the solid metal in our DFT code (1 atoms): 110 s on 8 vCPUs (AMD EPYC)."]}